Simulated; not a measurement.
{"formula": "Pt3In7", "space_group": "Im-3m", "property": "pair of antisites", "of": {"defect": "In and Pt on each other's sites", "charge": 0}, "method": {"name": "r²SCAN supercell, relaxed in a fixed cell", "program": "dft", "known_error": "It wasn't checked against measurement; in seven tests a larger cell changed it by up to 0.34 eV, and may change it by more where the two atoms aren't neighbours or leave their sites."}, "notes": ["Two nearby atoms of unlike elements, from among In and Pt, were exchanged in a supercell of 60 atoms that repeats every 9.5 Å, and all atoms were relaxed in the fixed cell.", "An element's sites are numbered in the order in which the structure lists them.", "The values leave out spin–orbit coupling."], "values": {"energy_to_exchange_two_nearby_atoms_eV": 2.43}, "structure": {"cell": {"a": 9.506}, "sites": [["Pt", "12e", 0.3455, 0, 0], ["In", "12d", 0.25, 0, 0.5], ["In", "16f", 0.1626, 0.1626, 0.1626]], "relaxed_in": "r²SCAN", "starting_structure": "a measured one from the Crystallography Open Database"}, "ground_state": {"method": "r²SCAN", "program": "dft", "energy_above_hull_meV_per_atom": 12, "magnetic_order": "none"}, "notes_on_the_results": {"notes": ["The cheapest pair that stays exchanged is In2–Pt (2.79 Å), whose exchange takes 2.43 eV.", "The mean distance to the atoms that were nearest to each site goes from 2.93 to 2.83 Å with Pt on In2's site (5 In and 2 Pt, which end at 2.67 to 2.91 Å) and from 2.81 to 2.92 Å with In on Pt's site (2 Pt and 7 In, which end at 2.67 to 3.02 Å).", "A learned potential (PET-OMat) gave DFT its first guesses, and found no other low minimum by pushing the atoms around this pair, leaving aside any in which it goes back. Also relaxed: In1–Pt (4.84 Å) from a pushed guess, 0.86 eV higher; In1–Pt (4.84 Å) from its first guess, 1.14 eV higher. In1–Pt (2.79 Å) doesn't count, since on relaxing one of the two atoms goes back to its own site."]}, "run_times": {"this_property": ["The learned potential PET-OMat, relaxations of a supercell with an antisite pair, 2 runs (60 atoms): 32 s (1 defect position) and 44 s (2 defect positions) on 16 vCPUs (AMD EPYC).", "r²SCAN relaxation in a fixed cell, 6 runs (60 atoms, 16 k-points): from 47 s (4 steps) to 2.3 min (6 steps) on 16 vCPUs (AMD EPYC), summing to 8.0 min.", "r²SCAN single point, 11 runs: from 58 s (60 atoms, 16 k-points, spin-polarised) to 7.3 min (60 atoms, 147 k-points) on 16 vCPUs (AMD EPYC), summing to 25 min.", "r²SCAN single point (20 atoms, 48 k-points): 19 s on 4 vCPUs (AMD EPYC).", "Together these used 9.3 vCPU-hours.", "Its runs, timed or not, include those on the perfect crystal."]}}